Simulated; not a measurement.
{"case": "P in place of Ge or Si at the interface of Ge on Si(111)", "method": "The results below are calculated by density functional theory, and not measured. Each follows the name of its functional. The learned potential PET-MAD relaxed 170 starting structures. From its lowest and displacements of the best, r²SCAN in our DFT code (PAW, 500 eV, Gaussian smearing of 0.1 eV) relaxed 20 to 0.02 eV/Å on a shifted 3×3 k-mesh, and gave the listed sites' values on 9×9. The cell keeps the clean superlattice's size. HSE06, also in our DFT code, ran on the whole cell at r²SCAN's structures. Its value is its difference from r²SCAN on 3×3, added to r²SCAN's. Taking that on 2×2 instead moves the energies and shifts that are given by up to 0.01 eV. Band edges are the bulk crystal's in the same functional, placed in the cell by the potential at its atoms. A site has spin only where a moment is given. Nothing has spin–orbit coupling.", "check_against_measurements": "Eight partition energies, of B, P and As between Si or Ge and SiGe and of Be and Zn at junctions on GaAs and InP, were compared with values worked out from measured concentrations, after scaling to the measured alloy where that differed. r²SCAN had the preferred side right in all eight and missed them by 0.05 eV (root mean square), and HSE06 by 0.07 eV, against 0.12 eV for guessing no preference. Arsenic was tested only against Ge, and the values on Si are means over two ordered alloys, of which that with 25% Ge gave P no preference. No measurement tested the segregation energies to the interface itself, the shifts, the offsets, any interstitial, any other dopant or host, or any other sort of junction.", "numerical_checks": "In 13 cases at such junctions, r²SCAN single points in VASP came within 0.02 eV of our DFT code's for one segregation energy each and any shift, and a finer k-mesh moved those by up to 0.02 eV. A longer search found no lower site for that energy. In eight more, with Li, Na, Cu, Br, Tl, Pb, Sc and Cd, r²SCAN in VASP came within 0.03 eV.", "limits": "This is one ordered interface at 0 K, with one dopant atom in each cell. It has no steps, dislocations, vacancies, clusters or second phases, which can dominate a real sample, and nothing tests whether so much of the dopant would dissolve.", "interface": "Calculated figures here are r²SCAN's, unless another method is named. The cell is a coherent (111) superlattice of 28 Å of Si and 30 Å of Ge, in the diamond structure, at r²SCAN's lattice constant of Si (a = 5.444 Å). The Ge is compressed by 4.1% in the plane. The interfaces lie between bilayers. In r²SCAN the clean cell has a gap of only 0.11 eV on a k-mesh through Γ, so a small shift of the bands can move charge between the layers. The atoms and the period were relaxed in r²SCAN from the ideal lattice's sites. No intermixed or stepped interface was tried, and there are no dislocations.", "definitions": "The segregation energy is that of the cell with P on the lowest site found at the interface, less that with it on the lowest found in one side's interior, both in place of Ge or Si. It is negative where the dopant prefers the interface, which reaches from about 4.5 Å under the boundary to 3.3 Å over it. The boundary is the height at which Si, below, meets Ge. The energies in sites count from that lowest site at the interface. Every cell is neutral and has one dopant, so in an interior too the dopants form a sheet. Its carriers can pass to the other side, 1 to 2 nm away, so that reference isn't a bulk crystal's at a set Fermi level. The shift is the rise that the dopant gives to the bands of Ge against those of Si, from the electrostatic potential at each side's deep atoms, followed along its slope to the boundary. Only one of the cell's two interfaces is doped. An offset is the edge of Ge less that of Si. P was also tried as an interstitial, with DFT only where the potential put that near the lowest. Sites that replace different atoms are compared at the chemical potentials that the crystals Si and Ge set.", "warnings": ["There is no value at a lower density, so how far the results are from a lone dopant's is untested."], "dopant_density_in_1e14_per_cm2": 1.95, "segregation_energy_eV": {"from the interior of Si": {"r2SCAN": 0.02, "HSE06": 0.02}, "from the interior of Ge": {"r2SCAN": -0.33, "HSE06": -0.31}}, "band_offset_shift_eV": {"r2SCAN": null, "HSE06": null}, "lowest_site_at_the_interface": {"relaxed_in": "r2SCAN", "place": "the third atomic layer of Si", "sort": "in place of Si", "height_over_the_boundary_A": -4.4, "neighbours": "4 Si at 2.33 to 2.38 Å", "replaces_atom": 61}, "partition_energy_eV": {"inside Ge less inside Si": {"r2SCAN": 0.35, "HSE06": 0.33}}, "band_offsets_eV": {"r2SCAN": {"clean": {"valence": 0.84, "conduction": 0.27}}, "HSE06": {"clean": {"valence": 0.95, "conduction": 0.35}}}, "sites": [{"relaxed_in": "r2SCAN", "place": "the interior of Si", "sort": "in place of Si", "height_over_the_boundary_A": -14.5, "neighbours": "4 Si at 2.33 to 2.38 Å", "replaces_atom": 33, "counts_as_the_interface": false, "energy_eV": {"r2SCAN": -0.02, "HSE06": -0.02}}, {"relaxed_in": "r2SCAN", "place": "the sixth atomic layer of Si", "sort": "in place of Si", "height_over_the_boundary_A": -8.3, "neighbours": "4 Si at 2.33 to 2.38 Å", "replaces_atom": 49, "counts_as_the_interface": false, "energy_eV": {"r2SCAN": -0.02}}, {"relaxed_in": "r2SCAN", "place": "the third atomic layer of Si", "sort": "in place of Si", "height_over_the_boundary_A": -4.4, "neighbours": "4 Si at 2.33 to 2.38 Å", "replaces_atom": 61, "counts_as_the_interface": true, "energy_eV": {"r2SCAN": 0.0, "HSE06": 0.0}, "band_offset_shift_eV": {"r2SCAN": null, "HSE06": null}}, {"relaxed_in": "r2SCAN", "place": "the second atomic layer of Si", "sort": "in place of Si", "height_over_the_boundary_A": -2.0, "neighbours": "4 Si at 2.33 to 2.38 Å", "replaces_atom": 65, "counts_as_the_interface": true, "energy_eV": {"r2SCAN": 0.04, "HSE06": 0.04}, "band_offset_shift_eV": {"r2SCAN": null, "HSE06": null}}, {"relaxed_in": "r2SCAN", "place": "the first atomic layer of Si", "sort": "in place of Si", "height_over_the_boundary_A": -1.2, "neighbours": "3 Si at 2.37 to 2.38 Å and 1 Ge at 2.41 Å", "replaces_atom": 69, "counts_as_the_interface": true, "energy_eV": {"r2SCAN": 0.14}, "band_offset_shift_eV": {"r2SCAN": null}}, {"relaxed_in": "r2SCAN", "place": "the first atomic layer of Ge", "sort": "in place of Ge", "height_over_the_boundary_A": 1.2, "neighbours": "1 Si at 2.33 Å and 3 Ge at 2.39 to 2.40 Å", "replaces_atom": 73, "counts_as_the_interface": true, "energy_eV": {"r2SCAN": 0.16}, "band_offset_shift_eV": {"r2SCAN": null}}, {"relaxed_in": "r2SCAN", "place": "the interior of Ge", "sort": "in place of Ge", "height_over_the_boundary_A": 14.5, "neighbours": "4 Ge at 2.39 to 2.42 Å", "replaces_atom": 105, "counts_as_the_interface": false, "energy_eV": {"r2SCAN": 0.33, "HSE06": 0.31}}], "change_in_an_electrons_potential_energy": {"about": "In r²SCAN, with the dopant on that lowest site: the median over the other atoms in slices of 4 Å, against the deep atoms of Si.", "height_over_the_boundary_A": [-27, -22, -17, -14, -10, -6, -2, 2, 6, 10, 14, 18, 22, 26, 29], "eV": [0.03, 0.04, 0.04, 0.03, -0.01, -0.21, -0.17, -0.14, -0.1, -0.06, -0.03, -0.01, 0.0, 0.02, 0.03]}, "why_null": ["For r²SCAN's shift, HSE06's shift and a shift in sites: the doped cell has a partly filled band or bent bands, so that the shift depends on where it's read."], "structures": {"about": "Cartesian positions in Å, both relaxed in r²SCAN. The doped one has the lowest site at the interface, and began from PET-MAD's relaxed structure. Atoms count from 1.", "cell": [[7.6995, 0.0, 0.0], [-3.8497, 6.668, 0.0], [0.0, 0.0, 58.1917]], "boundary_z": 27.82, "clean": ["Si 0.001 -0.001 0.702", "Si -1.924 3.333 0.703", "Si 3.851 0.000 0.702", "Si 1.926 3.333 0.702", "Si 0.001 2.222 1.483", "Si -1.924 5.556 1.483", "Si 3.851 2.222 1.483", "Si 1.926 5.556 1.483", "Si 0.001 2.222 3.841", "Si -1.924 5.556 3.841", "Si 3.850 2.222 3.841", "Si 1.925 5.556 3.841", "Si 1.926 1.111 4.627", "Si 0.001 4.445 4.627", "Si 5.775 1.111 4.627", "Si 3.850 4.445 4.627", "Si 1.925 1.111 6.984", "Si 0.000 4.445 6.984", "Si 5.774 1.111 6.983", "Si 3.850 4.445 6.983", "Si 0.000 0.000 7.769", "Si -1.925 3.334 7.769", "Si 3.850 0.000 7.769", "Si 1.925 3.334 7.769", "Si -0.001 0.000 10.125", "Si -1.926 3.334 10.125", "Si 3.849 0.000 10.125", "Si 1.924 3.334 10.125", "Si 0.000 2.223 10.910", "Si -1.925 5.557 10.911", "Si 3.849 2.223 10.911", "Si 1.924 5.557 10.911", "Si -0.001 2.223 13.267", "Si -1.926 5.557 13.267", "Si 3.848 2.223 13.267", "Si 1.924 5.557 13.267", "Si 1.924 1.112 14.052", "Si -0.001 4.446 14.052", "Si 5.774 1.112 14.052", "Si 3.849 4.446 14.052", "Si 1.923 1.112 16.409", "Si -0.002 4.446 16.409", "Si 5.773 1.112 16.409", "Si 3.848 4.446 16.409", "Si -0.001 0.001 17.194", "Si -1.926 3.335 17.194", "Si 3.848 0.001 17.194", "Si 1.923 3.335 17.194", "Si -0.002 0.001 19.551", "Si -1.927 3.335 19.551", "Si 3.848 0.001 19.551", "Si 1.923 3.335 19.551", "Si -0.002 2.224 20.336", "Si -1.927 5.558 20.336", "Si 3.848 2.224 20.336", "Si 1.923 5.558 20.336", "Si -0.003 2.224 22.693", "Si -1.928 5.558 22.693", "Si 3.847 2.224 22.693", "Si 1.922 5.558 22.693", "Si 1.922 1.113 23.478", "Si -0.002 4.447 23.478", "Si 5.772 1.113 23.478", "Si 3.847 4.447 23.478", "Si 1.922 1.113 25.837", "Si -0.003 4.447 25.837", "Si 5.772 1.113 25.837", "Si 3.847 4.447 25.837", "Si -0.003 0.001 26.617", "Si -1.927 3.335 26.617", "Si 3.847 0.002 26.617", "Si 1.922 3.335 26.617", "Ge -0.003 0.001 29.015", "Ge -1.927 3.336 29.015", "Ge 3.847 0.002 29.015", "Ge 1.922 3.335 29.015", "Ge -0.002 2.224 29.899", "Ge -1.927 5.558 29.899", "Ge 3.847 2.224 29.899", "Ge 1.922 5.558 29.899", "Ge -0.003 2.223 32.340", "Ge -1.928 5.557 32.340", "Ge 3.847 2.224 32.340", "Ge 1.922 5.558 32.340", "Ge 1.923 1.112 33.221", "Ge -0.002 4.446 33.221", "Ge 5.772 1.112 33.221", "Ge 3.847 4.446 33.221", "Ge 1.923 1.112 35.664", "Ge -0.002 4.446 35.665", "Ge 5.772 1.112 35.664", "Ge 3.847 4.446 35.664", "Ge -0.002 0.001 36.546", "Ge -1.927 3.335 36.546", "Ge 3.848 0.001 36.546", "Ge 1.923 3.334 36.546", "Ge -0.002 0.001 38.989", "Ge -1.926 3.334 38.990", "Ge 3.848 0.000 38.990", "Ge 1.924 3.334 38.990", "Ge -0.001 2.223 39.871", "Ge -1.926 5.557 39.871", "Ge 3.849 2.223 39.871", "Ge 1.924 5.557 39.871", "Ge -0.001 2.222 42.315", "Ge -1.926 5.557 42.315", "Ge 3.849 2.223 42.315", "Ge 1.924 5.556 42.315", "Ge 1.925 1.111 43.196", "Ge -0.001 4.445 43.196", "Ge 5.774 1.111 43.196", "Ge 3.849 4.445 43.196", "Ge 1.925 1.111 45.640", "Ge 0.000 4.445 45.640", "Ge 5.775 1.111 45.640", "Ge 3.850 4.445 45.640", "Ge 0.000 -0.001 46.521", "Ge -1.925 3.333 46.522", "Ge 3.850 -0.001 46.521", "Ge 1.925 3.334 46.522", "Ge 0.001 -0.001 48.965", "Ge -1.924 3.333 48.965", "Ge 3.850 -0.001 48.965", "Ge 1.925 3.333 48.965", "Ge 0.001 2.222 49.847", "Ge -1.924 5.556 49.847", "Ge 3.851 2.221 49.847", "Ge 1.926 5.556 49.847", "Ge 0.001 2.222 52.290", "Ge -1.924 5.556 52.290", "Ge 3.850 2.222 52.290", "Ge 1.926 5.556 52.290", "Ge 1.926 1.110 53.171", "Ge 0.001 4.444 53.171", "Ge 5.776 1.111 53.171", "Ge 3.851 4.444 53.171", "Ge 1.926 1.111 55.612", "Ge 0.001 4.445 55.612", "Ge 5.775 1.111 55.612", "Ge 3.851 4.445 55.612", "Ge 0.001 -0.001 56.497", "Ge -1.924 3.333 56.497", "Ge 3.851 -0.001 56.497", "Ge 1.926 3.333 56.497"], "doped": ["Si 0.055 -0.016 0.600", "Si -1.870 3.318 0.600", "Si 3.904 -0.016 0.600", "Si 1.980 3.318 0.600", "Si 0.055 2.206 1.381", "Si -1.870 5.540 1.381", "Si 3.905 2.206 1.381", "Si 1.980 5.540 1.381", "Si 0.054 2.207 3.741", "Si -1.871 5.541 3.741", "Si 3.904 2.207 3.741", "Si 1.979 5.541 3.741", "Si 1.980 1.096 4.528", "Si 0.055 4.430 4.527", "Si 5.829 1.095 4.527", "Si 3.904 4.430 4.527", "Si 1.978 1.096 6.886", "Si 0.053 4.431 6.885", "Si 5.828 1.096 6.885", "Si 3.903 4.431 6.885", "Si 0.054 -0.015 7.671", "Si -1.871 3.319 7.670", "Si 3.904 -0.015 7.671", "Si 1.978 3.319 7.672", "Si 0.052 -0.015 10.029", "Si -1.873 3.319 10.027", "Si 3.903 -0.015 10.030", "Si 1.977 3.320 10.030", "Si 0.052 2.208 10.813", "Si -1.872 5.542 10.813", "Si 3.903 2.208 10.813", "Si 1.978 5.542 10.818", "Si 0.050 2.208 13.171", "Si -1.873 5.542 13.170", "Si 3.901 2.208 13.171", "Si 1.977 5.542 13.178", "Si 1.976 1.096 13.953", "Si 0.050 4.429 13.959", "Si 5.826 1.099 13.959", "Si 3.905 4.428 13.958", "Si 1.975 1.096 16.310", "Si 0.049 4.429 16.316", "Si 5.825 1.102 16.317", "Si 3.906 4.429 16.317", "Si 0.050 -0.016 17.092", "Si -1.871 3.320 17.116", "Si 3.901 -0.015 17.092", "Si 1.978 3.319 17.091", "Si 0.047 -0.020 19.445", "Si -1.875 3.318 19.490", "Si 3.899 -0.016 19.448", "Si 1.977 3.321 19.445", "Si 0.066 2.196 20.233", "Si -1.875 5.554 20.239", "Si 3.889 2.199 20.237", "Si 1.974 5.541 20.229", "Si 0.037 2.213 22.583", "Si -1.883 5.518 22.589", "Si 3.921 2.226 22.588", "Si 1.971 5.541 22.582", "P 1.986 1.090 23.356", "Si 0.061 4.430 23.380", "Si 5.829 1.081 23.381", "Si 3.886 4.436 23.385", "Si 1.980 1.092 25.689", "Si 0.054 4.425 25.724", "Si 5.829 1.096 25.726", "Si 3.904 4.426 25.727", "Si 0.057 -0.018 26.475", "Si -1.868 3.316 26.501", "Si 3.904 -0.020 26.478", "Si 1.980 3.311 26.476", "Ge 0.067 -0.014 28.878", "Ge -1.864 3.315 28.895", "Ge 3.892 -0.011 28.877", "Ge 1.984 3.295 28.877", "Ge 0.059 2.201 29.780", "Ge -1.868 5.537 29.778", "Ge 3.912 2.204 29.778", "Ge 1.980 5.533 29.735", "Ge 0.059 2.203 32.220", "Ge -1.869 5.538 32.218", "Ge 3.908 2.205 32.218", "Ge 1.980 5.537 32.188", "Ge 1.985 1.092 33.100", "Ge 0.061 4.429 33.093", "Ge 5.833 1.085 33.091", "Ge 3.901 4.430 33.092", "Ge 1.983 1.092 35.545", "Ge 0.059 4.427 35.539", "Ge 5.832 1.089 35.537", "Ge 3.904 4.427 35.538", "Ge 0.057 -0.020 36.424", "Ge -1.868 3.314 36.415", "Ge 3.909 -0.021 36.425", "Ge 1.982 3.315 36.425", "Ge 0.056 -0.019 38.870", "Ge -1.869 3.315 38.863", "Ge 3.907 -0.019 38.871", "Ge 1.982 3.315 38.871", "Ge 0.056 2.205 39.750", "Ge -1.868 5.536 39.750", "Ge 3.908 2.204 39.751", "Ge 1.982 5.537 39.753", "Ge 0.055 2.204 42.197", "Ge -1.869 5.536 42.197", "Ge 3.906 2.203 42.197", "Ge 1.981 5.538 42.199", "Ge 1.981 1.091 43.078", "Ge 0.056 4.426 43.081", "Ge 5.831 1.092 43.081", "Ge 3.906 4.425 43.081", "Ge 1.980 1.093 45.525", "Ge 0.056 4.427 45.527", "Ge 5.830 1.093 45.527", "Ge 3.905 4.427 45.527", "Ge 0.056 -0.019 46.409", "Ge -1.869 3.315 46.409", "Ge 3.905 -0.019 46.408", "Ge 1.981 3.314 46.408", "Ge 0.055 -0.019 48.854", "Ge -1.870 3.316 48.855", "Ge 3.905 -0.018 48.854", "Ge 1.980 3.315 48.854", "Ge 0.056 2.204 49.737", "Ge -1.869 5.538 49.737", "Ge 3.905 2.204 49.737", "Ge 1.981 5.538 49.736", "Ge 0.055 2.205 52.182", "Ge -1.870 5.539 52.182", "Ge 3.905 2.205 52.182", "Ge 1.979 5.539 52.182", "Ge 1.981 1.093 53.064", "Ge 0.055 4.427 53.064", "Ge 5.830 1.093 53.064", "Ge 3.905 4.427 53.064", "Ge 1.980 1.094 55.506", "Ge 0.055 4.429 55.506", "Ge 5.830 1.095 55.506", "Ge 3.905 4.429 55.506", "Ge 0.055 -0.017 56.392", "Ge -1.869 3.317 56.393", "Ge 3.905 -0.017 56.392", "Ge 1.980 3.317 56.392"]}, "run_times": ["r²SCAN relaxation in our DFT code, 21 runs (144 atoms): 101 to 527 s each on 16 vCPUs (AMD EPYC, Intel Xeon).", "search of the dopant's sites with the learned potential PET-MAD (144 atoms): 334 s on 16 vCPUs (AMD EPYC).", "r²SCAN single point in our DFT code, 19 runs (2 to 144 atoms): 4 to 281 s each on 16 vCPUs (AMD EPYC).", "r²SCAN single point in our DFT code, 8 runs (144 atoms): 226 to 379 s each on 32 vCPUs (AMD EPYC).", "HSE06 single point in our DFT code (144 atoms): 297 s on 60 vCPUs (Intel Xeon).", "HSE06 single point in our DFT code, 4 runs (144 atoms): 187 to 222 s each on 32 vCPUs (AMD EPYC).", "HSE06 single point in our DFT code, 7 runs (2 to 144 atoms): 5 to 172 s each on 16 vCPUs (AMD EPYC).", "r²SCAN band edges of a bulk crystal in our DFT code, 4 runs (2 atoms): 3 to 5 s each on 16 vCPUs (AMD EPYC).", "HSE06 band edges of a bulk crystal in our DFT code, 2 runs (2 atoms): 6 to 8 s each on 16 vCPUs (AMD EPYC)."]}